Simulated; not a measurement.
{"material": "amorphous C₈₅B₁₀Si₅ at 3.046 g/cm³", "nominal_atomic_percent": {"B": 10.0, "C": 85.0, "Si": 5.0}, "how_its_cells_were_made": "Learned potentials (NEPs) cooled 6 melts of about 100 atoms (starting temperature 4800 to 5500 K) at 11 to 190 K/ps, at the stated density. Of several coolings of each, the amorphous one of lowest energy was annealed by the learned potential PET-MAD. The amorphous ones were 6 from NEP89. VASP, in r²SCAN+rVV10 without spin, then relaxed each glass's atoms at 0 K. Springs hindered gas molecules from forming while it was hot. The density is an input. So fast a quench leaves far more dangling bonds than a real film has, and the composition may really crystallise or unmix.", "cell": "Number 4 of 6. One cell's values scatter about the glass's.", "atoms_in_the_cell": {"B": 10, "C": 85, "Si": 5}, "structure": {"method": "A learned potential's quench, last relaxed in r²SCAN+rVV10 by our DFT code.", "cubic_cell_side_angstrom": 8.845, "positions_angstrom": {"B": [[3.14, 3.79, 2.98], [2.52, 4.33, 6.57], [4.61, 8.56, 5.41], [7.07, 1.44, 1.15], [7.2, 4.62, 5.03], [2.06, 6.12, 8.76], [1.61, 4.77, 3.61], [3.01, 8.43, 3.29], [6.42, 7.58, 1.77], [0.36, 1.6, 0.21]], "C": [[7.32, 3.88, 3.61], [2.06, 5.81, 5.79], [4.51, 3.57, 8.16], [6.59, 6.25, 1.1], [5.28, 7.29, 7.29], [4.0, 7.58, 0.93], [2.37, 5.44, 1.27], [4.26, 7.22, 6.09], [8.82, 0.78, 5.64], [7.41, 7.47, 5.14], [5.47, 1.02, 0.8], [4.34, 4.33, 4.03], [0.43, 8.18, 0.11], [6.32, 6.25, 6.82], [2.63, 2.88, 6.07], [4.62, 0.15, 3.0], [8.17, 0.52, 2.13], [3.41, 4.29, 1.45], [6.6, 6.2, 5.31], [7.79, 1.47, 8.42], [2.45, 0.38, 4.6], [3.89, 3.12, 0.59], [1.98, 8.1, 6.97], [3.56, 0.78, 5.73], [1.83, 1.63, 4.03], [7.45, 2.74, 7.64], [7.21, 0.16, 8.0], [3.35, 6.03, 7.86], [5.57, 4.86, 6.95], [6.46, 2.99, 1.33], [5.73, 4.43, 8.37], [6.42, 3.85, 2.59], [5.23, 4.6, 2.82], [5.05, 2.38, 1.35], [2.41, 1.63, 1.71], [6.34, 2.49, 6.64], [0.02, 5.82, 7.46], [2.02, 6.18, 4.21], [8.57, 3.18, 3.48], [4.56, 5.27, 1.69], [8.7, 4.4, 5.61], [3.88, 4.71, 7.31], [0.73, 3.81, 4.47], [8.03, 7.89, 8.19], [8.15, 4.41, 0.47], [0.38, 4.84, 8.33], [7.61, 8.01, 2.69], [5.11, 8.5, 1.6], [1.58, 2.43, 8.33], [5.83, 8.75, 7.5], [2.72, 0.6, 7.04], [6.04, 3.73, 5.81], [0.05, 5.97, 2.05], [3.99, 2.29, 5.89], [4.53, 6.72, 8.58], [2.09, 0.18, 1.75], [3.39, 0.75, 8.41], [0.95, 8.43, 5.76], [4.91, 0.97, 8.18], [0.52, 5.85, 6.07], [6.95, 3.69, 8.8], [3.26, 6.84, 3.41], [2.63, 2.3, 2.95], [0.63, 2.03, 6.13], [1.2, 5.01, 2.09], [2.84, 8.45, 0.49], [8.79, 7.05, 2.88], [5.54, 8.63, 4.11], [0.56, 0.21, 1.24], [2.89, 6.87, 6.61], [7.69, 6.65, 7.61], [1.18, 3.81, 7.7], [0.08, 7.17, 5.29], [1.53, 2.65, 5.05], [1.7, 7.72, 8.49], [0.75, 6.9, 4.02], [8.8, 3.27, 6.76], [5.4, 5.63, 0.45], [2.83, 2.07, 0.34], [1.86, 1.84, 6.99], [3.53, 6.41, 1.95], [7.78, 5.58, 1.25], [4.87, 3.16, 4.89], [4.93, 2.3, 7.27], [6.85, 8.17, 3.97]], "Si": [[8.84, 1.36, 3.68], [4.67, 2.04, 3.19], [0.37, 3.35, 1.68], [6.97, 0.57, 5.95], [4.69, 6.15, 4.64]]}}, "density": {"method": "It's an input.", "g_per_cm3": 3.05}, "pressure": {"method": "The static pressure at that density, in r²SCAN+rVV10 by our DFT code.", "known_error": "It was within 1.5 GPa of VASP's in 19 films. It depends on the quench, and isn't a prediction of a deposited film's stress.", "gpa": -0.4}, "thermal_conductivity": {"method": "Calculated by the harmonic theory of Allen and Feldman, in r²SCAN+rVV10 without spin, by our plane-wave PAW DFT code. That relaxed the cell's atoms again at its volume, to 0.003 eV/Å, and found its force constants by perturbation theory, at 500 eV and the k-point (¼, ¼, ¼). They were interpolated to 4×4×4 wavevectors. The long-ranged forces of the Born charges are left out in this cell, where the filled and empty levels at that k-point, which may be a defect's, lie within 0.5 eV, and the levels there are smeared by 0.05 eV. A mode's diffusivity sums its couplings to the others by the heat flux, and we gave that sum's delta function a Gaussian's standard deviation of 2.7 meV, which is four spacings of the lower half of the modes. The modes have Bose–Einstein statistics, and the structure is frozen at every temperature. Anharmonicity, the long free paths of sound waves, any electrons' heat and a film's interfaces are left out.", "known_error": "It failed its check, and can read far too low. For 17 films of silicon nitride, silicon and carbon at room temperature, it gave a median 0.7 of the measured value, and 0.4 to 1.0 for eight in ten. It told them apart no better than one constant does. Hydrogenated silicon came out at a third of the measured value, and a bulk diamond-like carbon at under a tenth. Three carbon films read 0.8 to 1.5 at room temperature, and 0.4 to 0.9 at 100 K.", "cautions": ["Some of these results are doubtful; see the notes after them."], "at_300_k_w_per_m_k": 1.92, "along_x_y_and_z_at_300_k_w_per_m_k": [1.99, 1.93, 1.85], "by_temperature_w_per_m_k": {"100 K": 0.421, "150 K": 0.812, "200 K": 1.22, "250 K": 1.6, "300 K": 1.92, "400 K": 2.4, "500 K": 2.72, "600 K": 2.92}, "notes_on_the_results": {"cautions": ["In this cell, halving or doubling the Gaussian changes the value at 100 K by 32%."]}}, "run_times": ["r²SCAN+rVV10 relaxation, perturbation theory and Allen–Feldman sums in our DFT code (100 atoms): 288 s on 16 vCPUs (AMD EPYC)."]}